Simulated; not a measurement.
{"formula": "Pd2AsTe", "space_group": "P2_1/c", "property": "relaxed structure and formation energy", "method": {"name": "r²SCAN", "program": "dft", "known_error": "On compounds other than oxides and halides in our tests, it missed measured formation enthalpies by 0.06 eV per atom and volumes by 1.6% on average. Its competing phases and elements may have used any of our builds. Put on one zero, their energies agreed within 0.13 meV per atom in nine of ten, but about one magnetic run in fifty ended in another state."}, "notes": ["A learned potential took the relaxation's first steps, and DFT finished it. No distortion of lower symmetry was looked for, except any that an order of spins or orbitals brings, so the crystal may be unstable against one.", "The values with spin–orbit coupling rest on a further run, with no atom moved. All the others leave it out.", "The hull is built from a list of measured and predicted phases of these elements, in the same method. Most of those were relaxed by a learned potential and then loosely by DFT, which in a few left the potential's cell as it was.", "In our tests the cohesive energies of 22 transition metals missed by 0.4 eV per atom on average, and a compound carries its elements' errors in proportion.", "The states at the Fermi level are averaged over about 0.1 eV.", "A label such as Pd1 counts that element's sites, in the structure's order."], "caution": "Some of these results are doubtful; see the notes after them.", "structure": {"cell": {"a": 8.248, "b": 6.546, "c": 5.889, "beta": 97.22}, "sites": [["Pd", "4e", 0.107, 0.2041, 0.0101], ["Pd", "4e", 0.3191, 0.7188, 0.5708], ["As", "4e", 0.106, 0.5774, 0.8205], ["Te", "4e", 0.3659, 0.0813, 0.7766]], "relaxed_in": "r²SCAN", "before_relaxation": {"source": "a calculated one from the Alexandria database", "space_group": "P2_1/c", "cell": {"a": 8.316, "b": 6.562, "c": 5.91, "beta": 97.27}, "sites": [["Pd", "4e", 0.1114, 0.1971, 0.0105], ["Pd", "4e", 0.318, 0.7141, 0.5724], ["As", "4e", 0.1042, 0.5778, 0.8255], ["Te", "4e", 0.3678, 0.0816, 0.7713]]}}, "values": {"formation_energy_eV_per_atom": -0.331, "energy_above_hull_meV_per_atom": 48, "cohesive_energy_eV_per_atom": 3.67, "band_gap_eV": 0.0, "states_at_fermi_level_per_eV_per_atom": 0.48, "unenhanced_sommerfeld_coefficient_mJ_per_K2_per_mol_of_atoms": 1.13, "density_g_per_cm3": 8.75, "volume_Å3_per_atom": 19.71, "magnetic_order": "none", "formation_energy_with_spin_orbit_eV_per_atom": -0.325, "band_gap_with_spin_orbit_eV": 0.0, "states_at_fermi_level_with_spin_orbit_per_eV_per_atom": 0.48, "dimensions_of_bonding": 3, "is_polar": false, "nearest_neighbours_Å": {"Pd–As": 2.53, "Pd–Te": 2.67}, "neighbours": {"Pd1": "4 As at 2.56 to 2.69 Å, 2 Te at 2.80 and 2.85 Å and 4 Pd (2 at 3.01, 1 at 3.20 and 1 at 3.27 Å) [PdAs₄Te₂ octahedron, angles 72 to 104°]", "Pd2": "2 As at 2.53 and 2.60 Å, 3 Te (1 at 2.67, 1 at 2.68 and 1 at 2.79 Å) and 3 Pd (2 at 2.97 and 1 at 3.27 Å)", "As": "6 Pd at 2.53 to 2.69 Å", "Te": "5 Pd at 2.67 to 2.85 Å"}, "lowest_mixture_of_other_formulas": [{"formula": "Pd3Te2", "space_group": "R32", "share_of_atoms": 0.625, "formation_energy_eV_per_atom": -0.398, "structure_is_from": "OQMD"}, {"formula": "PdAs2", "space_group": "Pa-3", "share_of_atoms": 0.375, "formation_energy_eV_per_atom": -0.345, "structure_is_from": "the Materials Project"}], "energy_above_that_mixture_meV_per_atom": 48}, "notes_on_the_results": {"notes": ["Through its 4 As and 2 Te, Pd1 shares faces with 2 Pd, edges with 5 Pd, and corners with 12 Pd (Pd–As/Te–Pd 114 to 137°). Through its 2 As and 3 Te, Pd2 shares edges with 6 Pd, and corners with 10 Pd (Pd–As/Te–Pd 114 to 136°).", "The formation energy is relative to fcc Pd (ferromagnetic in r²SCAN, unlike the real metal; the moments lower that metal by about 10 meV per Pd atom), black As (not its usual form) and trigonal Te.", "Learned potentials relaxed some other structures of this formula and put them higher, and DFT didn't calculate them, so one may still be lower. The nearest is in space group P-6m2, and is estimated to lie about 35 meV per atom higher.", "The relaxed crystal is itself among the listed phases, one from Alexandria.", "No lower state came from starting with parallel spins."]}, "run_times": {"relaxation_and_ground_state": ["The learned potential PET-MAD, first guess at the structure, which DFT may not use (16 atoms): 13 s on 4 vCPUs (Intel Xeon).", "r²SCAN single point (16 atoms, 36 k-points, spin-polarised): 14 s on 16 vCPUs (Intel Xeon).", "r²SCAN single point, 4 runs (16 atoms): from 23 s (120 k-points, light settings) to 69 s (280 k-points) on 4 vCPUs (Intel Xeon), summing to 2.7 min.", "r²SCAN relaxation (16 atoms, 120 k-points, 6 steps): 4 s on one H100 GPU.", "r²SCAN single point with band energies (16 atoms, 144 k-points, bands at 232 k-points): 72 s on 4 vCPUs (Intel Xeon 6975P-C).", "r²SCAN single point with density of states (16 atoms, 60 k-points, 480-point k-mesh for the density of states): 13 s on 16 vCPUs (AMD EPYC).", "r²SCAN+SOC single point with density of states (16 atoms, 60 k-points, 480-point k-mesh for the density of states): 83 s on 16 vCPUs (AMD EPYC).", "Together these used 46 vCPU-minutes and 4 s of an H100."]}}